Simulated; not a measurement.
{"series": "Bi on Mo's site in different crystals", "what_changes": "the host, in order of its band gap", "about": "These values are gathered from the members' own records, and the series may have further members that aren't given here. A pair of members is compared in the methods that have both. The methods disagree on it if two put it in opposite orders, each by more than any stated margin, and it's otherwise too close to tell if one is within that margin. Signs are counted likewise. A percentage is null where the mean size is within the margin. Agreement between methods doesn't show that they're right.", "quantities": [{"quantity": "the donor level, at which it stops being positive, in eV below the conduction-band bottom", "methods_and_checks": ["Each member is one guest atom in a supercell at one k-point, corrected for the cell's size, and usually by a larger cell in r²SCAN, which in narrow gaps has four. With VASP its structures were searched for in PBEsol and relaxed in r²SCAN, with rVV10 where that is named. The hybrids HSE06 and DD-RSH-CAM, in our DFT code, start mainly from those and from each other's, and r²SCAN's levels are set against HSE06's band edges, so the three aren't independent. Spin–orbit coupling is left out. Where an element has several sites, members may be on different ones. A value that isn't settled is left out, and the members' own records have further doubts. On 104 measured levels r²SCAN was 14% of the gap off on average, which passed our mark. It missed on 3d metals on a site and in Ge. On 105 measured levels HSE06 was 13% of the gap off on average, which passed our mark. It missed on 3d metals on a site, on interstitials and in Ge. On 98 measured levels DD-RSH-CAM was 16% of the gap off on average, which passed our mark. It missed on 3d metals on a site, on interstitials, in Ge, on single acceptors, on interstitial hydrogen and on 3d metals. The tests of the method as it's run here weren't blind: the calculation, and our rules for which values count, were refined after results on those cases had been seen, though nothing was fitted to them. In earlier blind tests against measurement, all three passed our mark on hydrogen and missed it on single donors, and r²SCAN passed it on 3d metals and missed it on single acceptors. A level in the gap is never negative, so the tally of signs says nothing here."], "members": [{"member": "MoTe2 (P6_3/mmc)", "r²SCAN+rVV10": 0.77, "HSE06": 0.86, "DD-RSH-CAM": 0.8}, {"member": "MoSe2 (P6_3/mmc)", "r²SCAN+rVV10": 1.26, "HSE06": 1.32, "DD-RSH-CAM": 1.27}, {"member": "MoS2 (P6_3/mmc)", "note": "None was found in each method."}, {"member": "MoS2 (R3m)", "note": "None was found in each method."}], "agreement": {"margin": 0.05, "all methods": {"on_each_member's_sign": {"agree": 2, "disagree": 0}, "on_each_pair's_order": {"agree": 1, "disagree": 0}}, "HSE06 against r²SCAN+rVV10": {"on_each_member's_sign": {"agree": 2, "disagree": 0}, "on_each_pair's_order": {"agree": 1, "disagree": 0}, "mean_difference": 0.075, "mean_absolute_difference_as_percent_of_the_mean_size": 7.4, "mean_absolute_difference_in_changes_between_members_as_percent_of_their_mean_size": 6.1}, "DD-RSH-CAM against r²SCAN+rVV10": {"on_each_member's_sign": {"agree": 2, "disagree": 0}, "on_each_pair's_order": {"agree": 1, "disagree": 0}, "mean_difference": 0.02, "mean_absolute_difference_as_percent_of_the_mean_size": 2.0, "mean_absolute_difference_in_changes_between_members_as_percent_of_their_mean_size": 4.1}}}, {"quantity": "the acceptor level, at which it turns negative, in eV above the valence-band top", "methods_and_checks": ["Each member is one guest atom in a supercell at one k-point, corrected for the cell's size, and usually by a larger cell in r²SCAN, which in narrow gaps has four. With VASP its structures were searched for in PBEsol and relaxed in r²SCAN, with rVV10 where that is named. The hybrids HSE06 and DD-RSH-CAM, in our DFT code, start mainly from those and from each other's, and r²SCAN's levels are set against HSE06's band edges, so the three aren't independent. Spin–orbit coupling is left out. Where an element has several sites, members may be on different ones. A value that isn't settled is left out, and the members' own records have further doubts. On 104 measured levels r²SCAN was 14% of the gap off on average, which passed our mark. It missed on 3d metals on a site and in Ge. On 105 measured levels HSE06 was 13% of the gap off on average, which passed our mark. It missed on 3d metals on a site, on interstitials and in Ge. On 98 measured levels DD-RSH-CAM was 16% of the gap off on average, which passed our mark. It missed on 3d metals on a site, on interstitials, in Ge, on single acceptors, on interstitial hydrogen and on 3d metals. The tests of the method as it's run here weren't blind: the calculation, and our rules for which values count, were refined after results on those cases had been seen, though nothing was fitted to them. In earlier blind tests against measurement, all three passed our mark on hydrogen and missed it on single donors, and r²SCAN passed it on 3d metals and missed it on single acceptors. A level in the gap is never negative, so the tally of signs says nothing here."], "members": [{"member": "MoTe2 (P6_3/mmc)", "r²SCAN+rVV10": 0.59, "HSE06": 0.52, "DD-RSH-CAM": 0.51}, {"member": "MoSe2 (P6_3/mmc)", "r²SCAN+rVV10": 0.47, "HSE06": 0.42, "DD-RSH-CAM": 0.44}, {"member": "MoS2 (P6_3/mmc)", "r²SCAN+rVV10": 0.3, "HSE06": 0.15, "DD-RSH-CAM": 0.19}, {"member": "MoS2 (R3m)", "r²SCAN+rVV10": 0.24, "HSE06": 0.1, "DD-RSH-CAM": 0.13}], "agreement": {"margin": 0.05, "all methods": {"on_each_member's_sign": {"agree": 4, "disagree": 0}, "on_each_pair's_order": {"agree": 5, "disagree": 0, "too_close_to_tell": 1}}, "HSE06 against r²SCAN+rVV10": {"on_each_member's_sign": {"agree": 4, "disagree": 0}, "on_each_pair's_order": {"agree": 5, "disagree": 0, "too_close_to_tell": 1}, "mean_difference": -0.102, "mean_absolute_difference_as_percent_of_the_mean_size": 25.6, "mean_absolute_difference_in_changes_between_members_as_percent_of_their_mean_size": 30.3}, "DD-RSH-CAM against r²SCAN+rVV10": {"on_each_member's_sign": {"agree": 4, "disagree": 0}, "on_each_pair's_order": {"agree": 6, "disagree": 0}, "mean_difference": -0.0825, "mean_absolute_difference_as_percent_of_the_mean_size": 20.6, "mean_absolute_difference_in_changes_between_members_as_percent_of_their_mean_size": 22.1}}}, {"quantity": "formation energy from the elements at 0 K, with the Fermi level in mid-gap, in eV", "methods_and_checks": ["The guest comes from its element at 0 K, and any atom that it replaces returns to its own, so no compound limits their chemical potentials. The Fermi level is in the middle of HSE06's gap, and each method has its own lowest charge there. The elements have r²SCAN's structures and magnetic orders in each method, but for weak moments and moves worth under 0.05 eV, and any change that r²SCAN found in a larger supercell is added in each. Unless it's noted otherwise, the r²SCAN and rev-vdW-DF2 values are VASP's, shifted by our DFT code's difference from it on single points in r²SCAN. The HSE06 value comes from the same code and supercells as its levels, with no dispersion forces. The rev-vdW-DF2 value comes from single points in VASP on r²SCAN's structures and spins, at each charge within 0.5 eV of the lowest in r²SCAN. HSE06's and rev-vdW-DF2's formation energies haven't been checked against measurements."], "members": [{"member": "MoTe2 (P6_3/mmc)", "note": "HSE06's value rests on elemental Mo, and a hybrid is poorly suited to a metal with partly filled d bands.", "r²SCAN+rVV10": 3.67, "HSE06": 3.69, "rev-vdW-DF2": 3.4}, {"member": "MoSe2 (P6_3/mmc)", "note": "HSE06's value rests on elemental Mo, and a hybrid is poorly suited to a metal with partly filled d bands.", "r²SCAN+rVV10": 4.9, "HSE06": 5.04, "rev-vdW-DF2": 4.59}, {"member": "MoS2 (P6_3/mmc)", "note": "HSE06's value rests on elemental Mo, and a hybrid is poorly suited to a metal with partly filled d bands.", "r²SCAN+rVV10": 5.95, "HSE06": 6.11, "rev-vdW-DF2": 5.58}, {"member": "MoS2 (R3m)", "note": "HSE06's value rests on elemental Mo, and a hybrid is poorly suited to a metal with partly filled d bands.", "r²SCAN+rVV10": 6.08, "HSE06": 6.21, "rev-vdW-DF2": 5.74}], "agreement": {"margin": 0.1, "all methods": {"on_each_member's_sign": {"agree": 4, "disagree": 0}, "on_each_pair's_order": {"agree": 5, "disagree": 0, "too_close_to_tell": 1}}, "HSE06 against r²SCAN+rVV10": {"on_each_member's_sign": {"agree": 4, "disagree": 0}, "on_each_pair's_order": {"agree": 5, "disagree": 0, "too_close_to_tell": 1}, "mean_difference": 0.112, "mean_absolute_difference_as_percent_of_the_mean_size": 2.2, "mean_absolute_difference_in_changes_between_members_as_percent_of_their_mean_size": 5.2}, "rev-vdW-DF2 against r²SCAN+rVV10": {"on_each_member's_sign": {"agree": 4, "disagree": 0}, "on_each_pair's_order": {"agree": 6, "disagree": 0}, "mean_difference": -0.323, "mean_absolute_difference_as_percent_of_the_mean_size": 6.3, "mean_absolute_difference_in_changes_between_members_as_percent_of_their_mean_size": 4.0}}}]}